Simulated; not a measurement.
{"formula": "MgZn3Se4", "space_group": "P-43m", "property": "a dopant's or impurity's charge states, levels and formation energy", "of": {"defect": "interstitial K"}, "series": ["Guests between the atoms in MgZn3Se4 (P-43m)", "K between the atoms in different crystals"], "results": {"r²SCAN": {"method": {"name": "r²SCAN supercell at one k-point, searched from several starting structures in PBEsol, corrected for its size, and set against HSE06's band edges, with the energies of the states that are stable or nearly so from a larger supercell of 96 atoms", "program": "VASP 6.6.1 for the supercells and the alignment of the band edges, and our DFT code for the host's permittivities, gap in HSE06 and competing phases, with our own scripts for the search, the relaxations and the size correction", "known_error": "As it's run here, against 10 measured levels of interstitials (all in Si or Ge), this method was 0.08 eV off on average, or 7% of the gap (18% at worst), where guessing mid-gap is 27% off. Any that it didn't find in the gap (2) count as at its edge. That passed our mark. The tests of the method as it's run here weren't blind: the calculation, and our rules for which values count, were refined after results on those cases had been seen, though nothing was fitted to them. Formation energies were checked only for 8 interstitial 3d metals in Si, and were 0.43 eV (16%) from measured ones on average, and mostly too low.", "formation_energies": "They are VASP's, all lowered by 0.01 eV, which is our DFT code's difference from it on single points at a charge of +1, each with its own elements. That is because VASP's PAW files here are lighter."}, "values": {"host_band_gap_in_HSE06_eV": 2.64, "stable_charges": [1], "further_charges_may_be_stable": true, "transition_levels": [], "formation_energy_with_fermi_level_at_valence_band_top_eV": {"+1": 1.04}, "formation_energy_with_fermi_level_in_mid_gap_eV": 2.36, "growth_for_these_energies": {"favours_the_defect": "most", "chemical_potentials_from_elements_at_0_K_eV": {"K": -1.4}, "in_equilibrium_with": ["the phases into which the crystal would decompose, in its place", "solid KZn₁₃ from the Materials Project", "solid ZnSe from the Materials Project", "solid K₂Zn₃Se₄ from the Materials Project"]}}, "bader_charges": {"method": "Bader's partition of r²SCAN's density in our DFT code, on VASP's structures and spins, in units of e. They are usually much smaller than formal charges.", "by_the_cell's_charge": {"+1": {"guest": 0.67, "nearest_neighbours": [{"element": "Mg", "count": 1, "mean_charge": 1.63, "in_the_perfect_crystal": 1.64}, {"element": "Zn", "count": 3, "mean_charge": 0.81, "in_the_perfect_crystal": 0.84}, {"element": "Se", "count": 6, "mean_charge": -1.05, "in_the_perfect_crystal": -1.04}]}, "−1": {"guest": 0.74, "nearest_neighbours": [{"element": "Mg", "count": 1, "mean_charge": 1.63, "in_the_perfect_crystal": 1.64}, {"element": "Zn", "count": 4, "mean_charge": 0.6, "in_the_perfect_crystal": 0.84}, {"element": "Se", "count": 5, "mean_charge": -1.11, "in_the_perfect_crystal": -1.04}]}}}, "second_code": {"method": "Our DFT code repeated the stable states in r²SCAN as single points on VASP's structures and spins, with its own PAW files and its own energies of the elements. It then searched each for a lower electronic state, with the spin free and the atoms held. The structures, the band edges, any change in a larger supercell and any hydrogen-like estimate are taken from the first calculation, so those aren't checked.", "formation_energy_from_the_elements_in_mid_gap": {"VASP_eV": 0.96, "dft_eV": 0.96, "difference_as_percent": -0.7}, "search_by_charge": {"+1": "It found no state more than 0.05 eV lower.", "−1": "It found no state more than 0.05 eV lower."}}}, "HSE06": {"method": {"name": "HSE06 supercell at one k-point, with the atoms relaxed from where r²SCAN left them after a search in PBEsol, and corrected for its size, with r²SCAN's changes of energy in a larger supercell of 96 atoms", "program": "Our DFT code, after the semilocal runs in VASP 6.6.1, with our own scripts for the search, the relaxations and the size correction", "known_error": "As it's run here, against 9 measured levels of interstitials (all in Si or Ge), this method was 0.13 eV off on average, or 12% of the gap (28% at worst), where guessing mid-gap is 26% off. Any that it didn't find in the gap (2) count as at its edge. That missed our pass mark, since it lacked over a fifth of the levels. It gave no value for 1 more. The tests of the method as it's run here weren't blind: the calculation, and our rules for which values count, were refined after results on those cases had been seen, though nothing was fitted to them."}, "values": {"host_band_gap_eV": 2.64, "stable_charges": [1, 0], "further_charges_may_be_stable": true, "transition_levels": [{"charges": "+1/0", "rests_on": "a hydrogen-like model with r²SCAN's band mass", "above_valence_band_eV": 2.61, "below_conduction_band_eV": 0.03, "kind": "shallow donor"}]}}, "DD-RSH-CAM": {"method": {"name": "DD-RSH-CAM supercell at one k-point, with the atoms relaxed from where r²SCAN left them after a search in PBEsol, and corrected for its size, with r²SCAN's changes of energy in a larger supercell of 96 atoms", "program": "Our DFT code, after the semilocal runs in VASP 6.6.1, with our own scripts for the search, the relaxations and the size correction", "known_error": "As it's run here, against 9 measured levels of interstitials (all in Si or Ge), this method was 0.23 eV off on average, or 20% of the gap (54% at worst), and mostly too high, where guessing mid-gap is 26% off. Any that it didn't find in the gap (2) count as at its edge. That missed our pass mark, since it lacked over a fifth of the levels. It gave no value for 1 more. The tests of the method as it's run here weren't blind: the calculation, and our rules for which values count, were refined after results on those cases had been seen, though nothing was fitted to them."}, "values": {"host_band_gap_eV": 3.37, "stable_charges": [1], "further_charges_may_be_stable": true, "transition_levels": []}}}, "agreement": "The functionals r²SCAN, HSE06 and DD-RSH-CAM agree that this defect can turn positive (a donor level), but not on its charges: in r²SCAN and DD-RSH-CAM it is stable at a charge of +1; in HSE06 at +1 and 0. A level counts here however deep it is, and needn't dope the crystal. In r²SCAN and DD-RSH-CAM a state at a disputed charge isn't counted, so that difference may not be real. Further charges may be stable in each. No level has a value in two of them. These results aren't independent: the hybrids start from r²SCAN's structures and spins, or from each other's, and try no other charge, and r²SCAN takes HSE06's band edges.", "formation_energy_from_the_elements_in_mid_gap": {"about": "The guest comes from its element at 0 K, and any atom that it replaces returns to its own, so no compound limits their chemical potentials. The Fermi level is in the middle of HSE06's gap, and each method has its own lowest charge there. The elements have r²SCAN's structures and magnetic orders in each method, but for weak moments and moves worth under 0.05 eV, and any change that r²SCAN found in a larger supercell is added in each. Unless it's noted otherwise, the r²SCAN and rev-vdW-DF2 values are VASP's, shifted by our DFT code's difference from it on single points in r²SCAN. The HSE06 value comes from the same code and supercells as its levels, with no dispersion forces. The rev-vdW-DF2 value comes from single points in VASP on r²SCAN's structures and spins, at each charge within 0.5 eV of the lowest in r²SCAN. HSE06's and rev-vdW-DF2's formation energies haven't been checked against measurements.", "r²SCAN": {"program": "VASP, shifted towards our DFT code", "charge": 1, "energy_eV": 0.96}, "HSE06": {"program": "our DFT code", "charge": 1, "energy_eV": 1.19, "by_charge_with_fermi_level_at_valence_band_top_eV": {"+1": -0.13}}, "rev-vdW-DF2": {"program": "VASP, shifted towards our DFT code", "charge": 1, "energy_eV": 0.89}, "agreement": {"on_the_sign": "they agree", "spread_eV": 0.3, "spread_as_percent_of_the_mean_size": 30}}, "explaining_quantities": {"about": "These are for the first supercell, and the charges that came out stable, except those whose energy is only an estimate. Each functional relaxes from the last one's structure, and stops once it's predicted to gain under 8 meV more (16 in r²SCAN, after its first step), so distances may be a few hundredths of an Å off its own minimum, or still the last one's. One k-point can split bonds that should be equal, by as much as 6% for a soft centre in a narrow gap, and so a splitting of that size doesn't show a real distortion. A guest's move off its site may be false too. Orbitals are Kohn–Sham ones at the supercell's one k-point, which misses the band edges, and count from that functional's own valence-band top with no correction for the cell's charge, so they aren't transition levels. The nearest atoms needn't all be bonded.", "host_band_edges_on_r²SCAN's_structure_with_the_mean_potentials_aligned": {"r²SCAN": {"valence_band_top_eV": 0.0, "conduction_band_bottom_eV": 2.12}, "HSE06": {"valence_band_top_eV": -0.35, "conduction_band_bottom_eV": 2.29}}, "host_static_permittivity_in_r²SCAN_principal_values": [8.8, 8.8, 8.8], "r²SCAN": {"moments_and_shares": "within VASP's atomic spheres", "by_charge": {"+1": {"no_atom_moved_in_this_functional": true, "nearest_atoms_Å": {"Mg": [2.78], "Zn": [2.79, 2.8, 2.8], "Se": [2.92, 2.92, 2.93, 2.93, 2.93, 2.93]}, "largest_move_of_a_host_atom_Å": 0.34, "the_cell's_moment_μB": 0, "highest_filled_orbital": {"eV": -0.45, "percent_on_the_guest": 0}, "lowest_empty_orbital": {"eV": 3.19, "percent_on_the_guest": 1}}, "-1": {"is_settled": false, "nearest_atoms_Å": {"Zn": [2.91, 3.1, 3.27, 3.42], "Se": [2.91, 2.95, 3.06, 3.37, 3.43], "Mg": [3.22]}, "largest_move_of_a_host_atom_Å": 1.89, "the_cell's_moment_μB": 0, "highest_filled_orbital": {"eV": 1.28, "percent_on_the_guest": 2}, "lowest_empty_orbital": {"eV": 3.38, "percent_on_the_guest": 1}}}}, "HSE06": {"moments_and_shares": "Hirshfeld's and Voronoi's, in our DFT code", "by_charge": {"+1": {"no_atom_moved_in_this_functional": true, "nearest_atoms_Å": {"Mg": [2.78], "Zn": [2.79, 2.8, 2.8], "Se": [2.92, 2.92, 2.93, 2.93, 2.93, 2.93]}, "largest_move_of_a_host_atom_Å": 0.34, "the_cell's_moment_μB": 0, "highest_filled_orbital": {"eV": -0.47, "percent_on_the_guest": 0}, "lowest_empty_orbital": {"eV": 3.81, "percent_on_the_guest": 1}}}}, "DD-RSH-CAM": {"moments_and_shares": "Hirshfeld's and Voronoi's, in our DFT code", "by_charge": {"+1": {"nearest_atoms_Å": {"Mg": [2.78], "Zn": [2.8, 2.8, 2.8], "Se": [2.89, 2.9, 2.9, 2.93, 2.93, 2.94]}, "largest_move_of_a_host_atom_Å": 0.32, "the_cell's_moment_μB": 0, "highest_filled_orbital": {"eV": -0.47, "percent_on_the_guest": 0}, "lowest_empty_orbital": {"eV": 4.53, "percent_on_the_guest": 1}}, "-1": {"is_settled": false, "nearest_atoms_Å": {"Se": [2.91, 2.96, 3.07, 3.3, 3.38, 3.59], "Zn": [2.92, 3.08, 3.23, 3.45], "Mg": [3.2]}, "largest_move_of_a_host_atom_Å": 1.84, "the_cell's_moment_μB": 0, "highest_filled_orbital": {"eV": 1.73, "percent_on_the_guest": 2}, "lowest_empty_orbital": {"eV": 4.7, "percent_on_the_guest": 1}}}}}, "structure": {"host": {"relaxed_in": "r²SCAN", "relaxed_by": "our DFT code", "cell": {"a": 5.738}, "sites": [["Mg", "1a", 0, 0, 0], ["Zn", "3c", 0, 0.5, 0.5], ["Se", "4e", 0.2562, 0.2562, 0.2562]], "starting_structure": "an ordered model of a disordered alloy, made by putting other elements into a structure from the Materials Project or the Crystallography Open Database and relaxing it with the learned potential PET-OMat"}, "defect_in_r²SCAN": {"supercell_vectors_Å": [[-5.738, -5.738, 5.738], [-5.738, 5.738, 5.738], [-5.738, 0.0, -11.475]], "the_16_nearest_atoms_from_the_guest_by_charge_Å": {"+1": [["Mg", 1.6, -1.62, -1.6], ["Zn", -1.63, 1.61, -1.59], ["Zn", -1.62, -1.6, 1.62], ["Zn", 1.6, 1.61, 1.63], ["Se", -0.04, 2.92, 0.04], ["Se", -0.03, 0.03, 2.92], ["Se", -2.93, 0.03, 0.03], ["Se", -0.07, 0.02, -2.93], ["Se", 2.93, 0.03, 0.07], ["Se", -0.04, -2.93, 0.04], ["Se", -2.73, 2.72, 2.71], ["Zn", 1.38, 1.41, -4.32], ["Zn", -1.47, -4.29, -1.43], ["Zn", 1.44, -4.3, 1.46], ["Zn", 4.34, 1.42, -1.37], ["Zn", 4.31, -1.44, 1.49]], "-1, not settled": [["Zn", -1.31, -2.59, 0.15], ["Se", 0.95, 0.55, 2.7], ["Se", -2.55, 0.93, -1.16], ["Se", 1.05, -2.78, -0.73], ["Zn", -0.7, 2.1, -2.16], ["Mg", 2.31, 1.96, 1.11], ["Zn", 2.35, -1.08, -2.0], ["Se", 0.76, 0.37, -3.26], ["Zn", -2.82, -1.48, -1.26], ["Se", 0.79, 3.29, -0.54], ["Se", 3.61, 0.34, -0.42], ["Mg", -3.51, 1.95, 0.87], ["Se", -1.98, -2.61, 2.57], ["Zn", -0.58, 1.89, 3.93], ["Se", -1.94, 3.29, 2.37], ["Zn", -0.52, -4.06, -2.18]]}}}, "notes": {"on all the methods": ["Charges from +1 to −1 were calculated, in a supercell of 48 atoms whose images lie 9.9 Å apart. There, at one mean-value k-point, away from Γ, VASP relaxed 96 defect structures with PBEsol, and then, with r²SCAN, the best at each charge that the defect held. A relaxation stops, often at its first step in the second functional, once it is predicted to gain under 4 meV more in the first or 8 meV in the second (16 after its first step), and that gain is counted. One that runs out of steps may have up to 50 meV left. The size correction (after Kumagai and Oba) uses a static permittivity of 8.8. Of the structures in PBEsol, 72 began from random places, at charges of +1, 0 and −1, and three of these came to no usable end. An earlier best structure at each such charge was also relaxed further in PBEsol, towards a tolerance of 0.2 meV. Where PBEsol left other forms near the best there, the lowest few were relaxed in r²SCAN too. Last, four in PBEsol began from the best structure of a nearby charge. That stage, with its finds carried to nearby charges, lowered the first supercell's own state by 0.13 eV at −1.", "Only its likeliest places and some random ones were calculated, so a lower one may have been missed.", "A guest that takes a host atom's site, and leaves that atom between the others, can count as this defect too, but the search often misses such forms. The values aren't compared with those of the two as separate defects, which may cost less.", "Only the nearest neighbours are listed, so longer bonds may be left out.", "Every value leaves out spin–orbit coupling, which in r²SCAN narrows the host's gap by 0.12 eV (6%).", "The host was relaxed with its symmetry kept. On a coarser k-mesh that both codes took, VASP's gap with the supercell's PAW files differs from our DFT code's in HSE06 by −0.017 eV (−0.7%), and in DD-RSH-CAM by −0.040 eV (−1.2%).", "DD-RSH-CAM's share of exact exchange comes from the electronic permittivity in r²SCAN, and wasn't made self-consistent. Fitted to the screening in the random-phase approximation on r²SCAN's bands, its inverse range is 1.21 Å⁻¹.", "The search can still miss a lower structure. In 91 settled defects of a random sample, twelve further random starting structures at each charge that they held lowered the least energy at some Fermi level by over 0.1 eV in 11, in r²SCAN's first supercell. The median of those falls was 0.4 eV (17% of the gap), and the largest 1.9 eV. Counting unstable charges too, 27 of 424 states fell by over 0.1 eV. This record's search had one more round than was tested there, and how often that still misses a structure wasn't measured.", "At a charge of −1, the search's last stage replaced its earlier state, for a gain of under 0.5 eV. That earlier state could still be the lower in a larger supercell or a hybrid.", "To scale any error here, 0.1 eV is 3.8% of this crystal's gap in HSE06. The tests and other runs of ours that the methods' notes cite mostly used earlier builds of the programs."], "on r²SCAN": ["Aligned by the mean electrostatic potential, HSE06's valence-band top lies 0.35 eV below r²SCAN's, and its conduction-band bottom 0.17 eV above r²SCAN's, whose gap is 2.12 eV with the supercell's settings. Unless it is said below, a deep level stays put while those edges move, so its depth changes by that edge's shift.", "With r²SCAN, VASP also relaxed the states that are stable or nearly so in a larger supercell, of 96 atoms whose images lie 14.1 Å apart, and corrected them likewise. That changed their energies by 0.00 eV at +1, +0.01 eV at 0 and +0.06 eV at −1. The results include those changes, while the structures are the first cell's. Any other charge takes the change of the nearest one that was repeated. Counting from the valence-band top, the first cell alone gave (+1/−1) at 2.52 eV. Not all of that is settled.", "At a charge of +1, it has 1 Mg at 2.78 Å, 3 Zn at 2.79 Å and 6 Se at 2.93 Å. At a charge of −1, it has 4 Zn at 2.91 to 3.42 Å, 5 Se at 2.91 to 3.43 Å and 1 Mg at 3.22 Å, and one Zn atom has moved 1.9 Å away from it.", "These energies put the crystal 14 meV per atom above its competing phases of other formulas, which is within the functional's error, so it is taken as level with them, which narrows the chemical potentials' range or fixes them. From its element at 0 K, whatever else that would form, it costs 1.40 eV less.", "At a charge of −1 the defect has more electrons than its kind usually holds. The extra electrons may be trapped on the host's atoms beside it, and no run shows whether they would be lower if trapped far away.", "A charge more negative than 0 would be unusual for this defect, and isn't counted. Whether a charge more negative than +1 is stable isn't known, since that turns on an energy that this method can't give.", "These numbers aren't settled, and are only for information. With the Fermi level at the valence-band top, the formation energy came out at 6.14 eV at a charge of −1. Counted from the valence-band top, the runs put the level (+1/−1) at 2.55 eV.", "HSE06 often makes so wide a gap too narrow, by a few tenths of an eV or, in the widest, by over 2 eV, so levels may lie further from one edge or both than is given, and one just inside the true gap may be missed. The edges' error also passes into the formation energies of charged states, and of those with a shallow or localised carrier.", "The chemical potentials rest on energies at 0 K in r²SCAN, by our DFT code, of the elements, the host and any competing phases, each relaxed within its symmetry and searched for lower magnetic states in small cells. Those phases were picked from lists of known and predicted crystals by earlier calculations and learned potentials' estimates, so one may have been missed. Unmeasured cells that seem to be only the host with a little of the guest weren't counted.", "The potentials depend on a compound of which our lists have no measured structure. If it isn't really so stable, the defect would usually cost less."], "on HSE06": ["Our DFT code then relaxed the perfect cell and three of the defect's structures in HSE06, on the same lattice. The perfect cell's atoms hardly moved. The valence-band top and the gap of 2.64 eV are HSE06's by our DFT code for the crystal's own cell, whose atoms were relaxed likewise, but on a k-mesh and with its symmetry kept. That hardly changed the gap.", "The study in r²SCAN has these doubts. A charge more negative than 0 would be unusual for this defect, and isn't counted. Its last electrons may be trapped on the host's atoms beside it. Whether a charge more negative than +1 is stable isn't known, since that turns on an energy that this method can't give. The hybrid started only from its structures, so a level beside a charge of −1 isn't settled here either.", "At each structure's end our DFT code searched for a lower electronic state, with the net spin free. The atoms were held in that search, so it can miss a state that is lower only once they have moved. For the states that count it found none more than 0.03 eV lower.", "With r²SCAN, VASP also relaxed the states that are stable or nearly so in a larger supercell, of 96 atoms whose images lie 14.1 Å apart, and corrected them likewise. That changed their energies by 0.00 eV at +1, +0.01 eV at 0 and +0.06 eV at −1. HSE06 wasn't run in that cell, and its energies at those charges are given the same changes. Any other charge takes the change of the nearest one that was repeated.", "As the Fermi level rises through the gap, the defect's charge goes from +1 to 0. (+1/0) is shallow: no deeper state of its electron was found, and a hydrogen-like model with a calculated band mass of 0.16 free-electron masses binds it by roughly 0.028 eV. No negative state was found to be stable in the gap (though the crossing (+1/−1) lies only 0.03 eV inside the conduction band).", "Counting from the valence-band top, the study from r²SCAN's energies, in the same gap, has (+1/−1) at 2.55 eV. Not all of that study's levels are settled.", "At a charge of +1, it has 1 Mg at 2.78 Å, 3 Zn at 2.79 Å and 6 Se at 2.93 Å.", "At a charge of −1 it can rearrange, but the best such structure that was found misses being stable by 0.10 eV where it comes nearest: it has 5 Se at 2.89 to 3.40 Å, 4 Zn at 2.92 to 3.44 Å and 1 Mg at 3.22 Å, and one Zn atom has moved 1.9 Å away from it.", "The defect's own relaxation in HSE06 gained 0.00 eV at +1, 0.01 eV at 0 and 0.02 eV at −1.", "A shallow level's depth isn't the hybrid's own, since the model takes the mass and permittivity that the study in r²SCAN used. HSE06 often makes so wide a gap too narrow, by a few tenths of an eV or, in the widest, by over 2 eV, so levels may lie further from one edge or both than is given, and one just inside the true gap may be missed."], "on DD-RSH-CAM": ["Our DFT code then relaxed the perfect cell and three of the defect's structures in DD-RSH-CAM, on the same lattice. The perfect cell's atoms moved by up to 0.02 Å, which gained 0.03 eV, and the defect's structures were given the same moves beforehand. The valence-band top and the gap of 3.37 eV are DD-RSH-CAM's by our DFT code for the crystal's own cell, whose atoms were relaxed likewise, but on a k-mesh and with its symmetry kept. That widened the gap by 0.01 eV. DD-RSH-CAM's share of exact exchange falls from 100% at short range to 17% at long range, which is the inverse of the crystal's electronic permittivity, and is half way between at 0.4 Å.", "The study in r²SCAN has these doubts. A charge more negative than 0 would be unusual for this defect, and isn't counted. Whether a charge more negative than +1 is stable isn't known, since that turns on an energy that this method can't give. The hybrid started only from its structures, so a level beside a charge of −1 isn't settled here either.", "At each structure's end our DFT code searched for a lower electronic state, with the net spin free. The atoms were held in that search, so it can miss a state that is lower only once they have moved. For the states that count it found none more than 0.03 eV lower.", "With r²SCAN, VASP also relaxed the states that are stable or nearly so in a larger supercell, of 96 atoms whose images lie 14.1 Å apart, and corrected them likewise. That changed their energies by 0.00 eV at +1, +0.01 eV at 0 and +0.06 eV at −1. DD-RSH-CAM wasn't run in that cell, and its energies at those charges are given the same changes. Any other charge takes the change of the nearest one that was repeated.", "As the Fermi level rises through the gap, the defect's charge seems to go from +1 to −1. (+1/−1) isn't settled, and came out 3.23 eV above the valence-band top and 0.15 eV below the conduction-band bottom. It takes more than one electron at once, but there the charge 0 lies 0.07 eV higher, so near that a negative U isn't shown.", "Counting from the valence-band top, the study from r²SCAN's energies, in HSE06's gap of 2.6 eV, has (+1/−1) at 2.55 eV. That puts (+1/−1) 0.09 eV below HSE06's conduction-band bottom. Not all of that study's levels are settled.", "At a charge of +1, it has 1 Mg at 2.78 Å, 3 Zn at 2.80 Å and 6 Se at 2.89 to 2.94 Å. At a charge of −1, it has 5 Se at 2.91 to 3.38 Å, 4 Zn at 2.92 to 3.45 Å and 1 Mg at 3.20 Å, and one Zn atom has moved 1.8 Å away from it.", "The defect's own relaxation in DD-RSH-CAM gained 0.00 eV at +1, 0.02 eV at 0 and 0.05 eV at −1.", "The following capture's numbers are only for information, and aren't settled, since one of its two states isn't counted as stable. At a charge of −1 the defect can capture a hole from the valence-band top, which frees 3.16 eV. The atoms then rearrange, by 23.1 amu^½ Å in mass-weighted distance, and give 1.03 eV to phonons, so the emission peaks at 2.13 eV. Of that relaxation, 0.09 eV is the correction for the cell's size, mostly for the ions' polarisation beyond it. The motion and its forces are only those within the cell. An atom moves by 1.5 Å or more, even to the nearest copy of the final structure. By the forces that set off that motion, the phonons' mean energy is 18 meV, and so the Huang–Rhys factor is 58. That makes the band 0.32 eV wide at half its height in the cold, and 0.55 eV at 300 K. The two states' parabolas cross 1.1 eV up, which is the classical barrier to capture without light. Any error in DD-RSH-CAM's gap passes into these energies. This capture is at the level (0/−1), 3.16 eV above the valence-band top and 0.21 eV below the conduction-band bottom. That isn't among the levels above, since the state at a charge of 0 misses being stable by 0.07 eV where it comes nearest. In that state, with one unpaired electron and 36% of the atoms' spin on one Zn, it has 4 Se at 2.85 to 3.31 Å and 2 Zn at 2.95 to 3.32 Å, and one Zn atom has moved 2.0 Å away from it.", "At a charge of −1 the defect has more electrons than its kind usually holds. The extra electrons may be trapped on the host's atoms beside it, and no run shows whether they would be lower if trapped far away."]}, "run_times": ["HSE06 single point, with a search for lower states, in our DFT code (48 atoms): 113 s on 8 vCPUs (AMD EPYC).", "HSE06 relaxation, with a search for lower states, in our DFT code, 4 runs (48 to 49 atoms): 54 to 470 s each on 8 vCPUs (AMD EPYC).", "HSE06 band edges of the host in our DFT code (8 atoms): 8 s on 16 vCPUs (AMD EPYC).", "HSE06 relaxation of the host's own cell in our DFT code (8 atoms): 14 s on 8 vCPUs (AMD EPYC).", "HSE06 band edges of the host in our DFT code (8 atoms): 13 s on 8 vCPUs (AMD EPYC).", "DD-RSH-CAM single point, with a search for lower states, in our DFT code, 2 runs (48 to 49 atoms): 151 to 209 s each on 8 vCPUs (AMD EPYC).", "DD-RSH-CAM relaxation, with a search for lower states, in our DFT code, 5 runs (48 to 49 atoms): 108 to 467 s each on 8 vCPUs (AMD EPYC).", "DD-RSH-CAM band edges of the host in our DFT code (8 atoms): 13 s on 16 vCPUs (AMD EPYC).", "DD-RSH-CAM relaxation of the host's own cell in our DFT code (8 atoms): 32 s on 8 vCPUs (Intel Xeon).", "DD-RSH-CAM band edges of the host in our DFT code (8 atoms): 18 s on 8 vCPUs (Intel Xeon).", "HSE06 single point of a reference in our DFT code (1 atoms): 9 s on 8 vCPUs (AMD EPYC).", "r²SCAN single point, with a search for lower states, in our DFT code, 3 runs (48 to 49 atoms): 40 to 43 s each on 8 vCPUs (AMD EPYC).", "r²SCAN single point of a reference in our DFT code (1 atoms): 3 s on 8 vCPUs (AMD EPYC).", "G₀W₀ of the host in our DFT code (8 atoms): 21 s on 16 vCPUs (Intel Xeon).", "G₀W₀ of a doped supercell in our DFT code, 2 runs (49 atoms): 145 to 196 s each on 16 vCPUs (AMD EPYC)."]}